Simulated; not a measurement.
{"what": "The passage of one HF molecule from the gas through monolayer h-BN with a six-atom hole (one ring) whose 6 rim atoms each carry one H.", "series": ["Gases through monolayer h-BN with a six-atom hole (one ring) whose 6 rim atoms each carry one H (the gas changes)", "HF through openings in monolayer h-BN (the opening changes)", "HF through sheets with a six-atom hole (one ring) whose 6 rim atoms each carry one H (the sheet changes)"], "method": "Plane-wave PAW DFT in VASP 6.6.1, with Gaussian smearing of 0.01 eV, and a correction of the energy for the cell's dipole. Structures, and every value that names no other method, are from r²SCAN+rVV10 on Γ alone, at its own lattice constant. Structures, paths and vibrations are on quicker settings (450 eV, coarser grids and softer datasets), and the values under energies are single points at 500 eV. At each minimum and top the next lower total moment was tried too. So was the next higher, if the free guest and the empty sheet have that much, if moments were opposed, or if the gap for turning a spin was under 1.2 eV. Where a low-lying state had two or more unpaired electrons on separate atoms, one start with those opposed was tried as well. The values of HSE06+D3(BJ), rev-vdW-DF2, RPBE+D3(0) are single points at those structures, from r²SCAN+rVV10's lowest spin state and any of another total within 0.4 eV, and not their own minima or saddles. D3 is added by the library dftd3, with no three-body term. The periodic cell is neutral, with one guest, and the sheet free-standing, with no substrate or field. Spin is collinear, with no spin–orbit coupling. Energies are static, with no zero-point or thermal terms, except where they say so.", "search": "The learned potential PET-MAD-S 1.6 proposed the structures. It relaxed the gas from 36 random places and turns within the sheet, each at a fixed height and within 3.1 Å of the defect's middle, and from ten above it. From 3 of the lowest of those in which the gas and the sheet stayed whole, it pulled the gas out to both sides, which gave 3 whole ways through. r²SCAN+rVV10 followed the lowest from end to end, by our own optimiser: each image was relaxed across the path, with a spring to its proposed place, and the saddles of any highest humps were then converged with no spring. A saddle's order was tested only in the gas's own vibrations. Minima were relaxed in r²SCAN+rVV10 with every atom free and the cell fixed. No way was tried on which the gas comes out in pieces or changes atoms with the sheet, and reactions weren't searched for, so a lower route or minimum may exist.", "lab_check": "This kind missed four of its five marks against measurements, in r²SCAN+rVV10, one of them only for want of two rates. The barriers out of bilayer silica's cage for Ar, Kr and Xe are 1% under, 11% over and 22% over those that we infer from release temperatures on Ru (Zhong et al., Adv. Funct. Mater. 29, 1806583), so their rise from Ar to Xe is 57% too steep. Ten wells on graphene are 19% deeper in all than values scaled from graphite's, and neon's twice as deep. Three wells' heights are within 4%. Of twelve measured limits on rates through perfect sheets, ten are met, and for two we have no rate. We found no measured barrier for a known vacancy, boundary or hole, so those are unchecked.", "known_errors": "The search can miss a lower path or minimum. Eight random cases were searched again, harder and from another seed: seven gave the same within 2 meV, and one a top 16% higher. In cells 1.8 times as large, three cases on graphene and h-BN had tops and wells within 7%. The other functionals are at the main one's lattice constant, so part of their spread is strain. In graphene and h-BN, RPBE gains about 0.8 eV for each Å by which the sheet's bonds lengthen in all, which can be most of a low barrier, and rev-vdW-DF2 a third of that. On the chalcogenides that turns the relaxations' noise into up to 0.01 eV, or all of helium's well. ", "definitions": "Energies count from the free, relaxed gas and the empty sheet, unless they say otherwise. The path runs from above the sheet to below it. A height is that of the gas's centre of mass over the sheet's middle plane, as that lies about the opening. A well is a minimum in which the gas is whole, and none of its atoms lies within 1.2 times their covalent radii's sum of one of the sheet's. A minimum that fails that test counts as bonded, but for a noble gas's. The energy that is simply called the well's is that of the lowest before the path's first hump, or where the faces are alike, of any deeper one after its last, whose mirror image would come first. One within the opening is any between the first and last humps, and can lie outside the sheet. The contacts are the shortest, and the tightest for the atoms' covalent radii, and needn't be whole shells. An element's widening is the mean move, away from the gas and within the sheet's plane, of its atom that is nearest to the gas and any up to 0.3 Å further. A tilt is the angle of the line from its F to its H from the upward normal.", "empty_sheet": {"cell": "B33N33H6", "lattice_constant_A": 2.498, "faces_are_alike": true, "widest_straight_channel_radius_to_the_nuclei_A": 1.72, "buckling_A": 0.01, "cell_moment_muB": 0, "gap_between_the_cells_levels_at_Γ_eV": {"r²SCAN+rVV10": 4.93, "HSE06+D3(BJ)": 5.62}, "about": "It was relaxed from the lowest form that an earlier search, in our DFT code, had found from starts near the plain cut. One whose atoms have hopped to other sites could be lower.", "largest_move_as_the_opening_relaxed_A": 0.17}, "free_gas": {"bonds_A": ["F–H 0.928"], "moment_muB": 0}, "energies": {"top_over_the_free_gas_eV": {"r²SCAN+rVV10": 0.46, "HSE06+D3(BJ)": 0.66, "rev-vdW-DF2": 0.48, "RPBE+D3(0)": 0.4}, "well_over_the_free_gas_eV": {"r²SCAN+rVV10": -0.3, "HSE06+D3(BJ)": -0.25, "rev-vdW-DF2": -0.28, "RPBE+D3(0)": -0.28}, "top_over_the_well_eV": {"r²SCAN+rVV10": 0.76, "HSE06+D3(BJ)": 0.91, "rev-vdW-DF2": 0.75, "RPBE+D3(0)": 0.68}}, "agreement": {"top_over_the_free_gas": "The 4 functionals span 0.26 eV (57% of r²SCAN+rVV10's value), and agree on the sign.", "well_over_the_free_gas": "The 4 functionals span 0.050 eV (17% of r²SCAN+rVV10's value), and agree on the sign.", "note": "At the top the sheet's bonds are 0.30 Å longer in all than when it is empty. By a fit across our cases, that alone lowers RPBE+D3(0)'s value by about 0.2 eV, as the sheet isn't at its own lattice constant, so the spread here isn't that of the fully relaxed methods."}, "the_gas's_vibrations_per_cm": {"about": "Harmonic, with the sheet held still, and negative where imaginary. Those under about 100 are within the noise.", "free": [4121], "at_the_top": [210, 270, 566, 761, 3309], "along_the_path": -81}, "what_zero_point_energy_would_add_to_the_top_eV": 0.062, "rates": {"about": "Passages a second through one opening, from the gas at 1 bar, by harmonic transition-state theory with no tunnelling: the prefactor times exp(−top/kT). The prefactor has the ideal gas's free energy, and its vibrations and zero-point energy, free and at the top, with the sheet held still and soft or imaginary modes taken as at least 50 cm⁻¹. It counts one saddle, however many alike there are, and assumes that the opening is empty, so it's rough, by a factor of ten or more. A method whose rate would exceed that at which the gas arrives at the channel is left out.", "at_25_C": {"the_gas's_entropy_J_per_mol_K": 174, "log10_of_arrivals_per_s": 8.5, "log10_of_the_prefactor_per_s": 4.6, "log10_of_the_rate_per_s": {"r²SCAN+rVV10": -3.2, "HSE06+D3(BJ)": -6.6, "rev-vdW-DF2": -3.5, "RPBE+D3(0)": -2.2}, "spread_in_decades": 4.4}, "at_400_C": {"the_gas's_entropy_J_per_mol_K": 198, "log10_of_arrivals_per_s": 8.3, "log10_of_the_prefactor_per_s": 4.9, "log10_of_the_rate_per_s": {"r²SCAN+rVV10": 1.5, "HSE06+D3(BJ)": 0.0, "rev-vdW-DF2": 1.3, "RPBE+D3(0)": 1.9}, "spread_in_decades": 1.9}}, "well_before_the_top": {"height_A": 2.48, "from_the_axis_A": 2.07, "tilt_degrees": 156, "own_bonds_A": ["F–H 0.952"], "closest_contacts_A": ["H to N 1.79"], "bader_charge_e": -0.06, "largest_move_of_a_sheet_atom_A": 0.25, "cell_moment_muB": 0, "gap_between_the_cells_levels_at_Γ_eV": {"r²SCAN+rVV10": 4.94, "HSE06+D3(BJ)": 5.64}}, "top_of_the_path": {"height_A": -0.19, "from_the_axis_A": 0.2, "tilt_degrees": 120, "own_bonds_A": ["F–H 0.964"], "closest_contacts_A": ["H to H 1.26", "H to B 2.15", "F to H 1.92"], "bader_charge_e": -0.08, "widening_A": {"H": 0.29, "B": 0.11}, "largest_move_of_a_sheet_atom_A": 1.29, "cell_moment_muB": 0, "gap_between_the_cells_levels_at_Γ_eV": {"r²SCAN+rVV10": 4.63, "HSE06+D3(BJ)": 5.38}, "energy_of_deforming_the_sheet_alone_eV": 0.51}, "path": {"about": "In r²SCAN+rVV10 on the quicker settings, with the smearing's entropy. Here energies count from the first image, in which the gas is already near the sheet, at about -0.06 eV from the free gas. The images include the saddles that were climbed. The others are only roughly relaxed, on springs, and can lie a few per cent over those. Of two humps that mirror each other only one was climbed.", "images_height_A": [3.54, 3.03, 2.51, 1.96, 1.55, 1.32, 0.92, 0.45, -0.19, -0.45, -0.88, -1.21, -1.6, -1.96, -2.51, -3.03, -3.54], "images_eV": [0.0, -0.07, -0.17, -0.25, -0.2, -0.04, 0.14, 0.35, 0.46, 0.43, 0.16, -0.11, -0.22, -0.26, -0.21, -0.09, -0.01], "images_tilt_degrees": [124, 127, 129, 127, 117, 126, 133, 129, 120, 107, 80, 69, 60, 46, 47, 46, 50], "saddles": [{"height_A": -0.19, "eV": 0.46}]}, "structures": {"about": "Cartesian positions in Å, from r²SCAN+rVV10, of the guest and then of 24 of the sheet's atoms about its way.", "cell": [[14.99, 0.0, 0.0], [-7.495, 12.982, 0.0], [0.0, 0.0, 14.0]], "empty": ["B -1.25 3.61 0.00", "N 0.00 2.95 0.00", "B 2.50 -2.89 0.00", "N 2.55 -1.47 0.00", "B 2.53 1.46 0.01", "N 3.75 0.73 0.00", "B 1.25 3.61 0.00", "N 2.51 2.88 0.00", "B 3.75 -0.72 0.00", "N -3.75 0.73 0.00", "B -2.50 -2.89 0.00", "N -1.24 -3.61 0.00", "B -3.75 -0.72 0.00", "N -2.55 -1.47 -0.01", "B -2.53 1.46 0.00", "N -2.51 2.88 0.00", "B 0.00 -2.92 0.00", "N 1.24 -3.61 0.00", "H 0.00 -1.72 0.00", "H -1.68 -0.97 -0.01", "H -1.49 0.86 0.00", "H 0.00 1.94 0.00", "H 1.49 0.86 0.01", "H 1.68 -0.97 0.01"], "well_before_the_top": ["F 1.78 -1.03 2.54", "H 2.11 -1.22 1.67", "B -1.25 3.61 0.09", "N 0.00 2.95 0.09", "B 2.50 -2.90 -0.08", "N 2.54 -1.47 -0.05", "B 2.52 1.46 -0.08", "N 3.75 0.73 -0.10", "B 1.25 3.61 0.02", "N 2.50 2.88 -0.03", "B 3.77 -0.72 -0.08", "N -3.75 0.73 0.11", "B -2.50 -2.89 0.02", "N -1.24 -3.61 -0.04", "B -3.75 -0.72 0.09", "N -2.55 -1.47 0.08", "B -2.53 1.46 0.14", "N -2.51 2.88 0.11", "B 0.00 -2.92 -0.09", "N 1.25 -3.61 -0.10", "H 0.00 -1.72 -0.15", "H -1.68 -0.97 0.12", "H -1.49 0.86 0.18", "H 0.00 1.94 0.12", "H 1.49 0.86 -0.13", "H 1.69 -0.97 -0.24"], "top_of_the_path": ["F -0.17 -0.06 -0.22", "H -0.21 -0.89 -0.71", "B -1.25 3.60 0.26", "N 0.00 2.93 0.13", "B 2.51 -2.89 -0.43", "N 2.57 -1.47 -0.55", "B 2.57 1.50 -0.52", "N 3.78 0.74 -0.39", "B 1.25 3.60 -0.02", "N 2.51 2.89 -0.19", "B 3.77 -0.71 -0.42", "N -3.77 0.73 0.50", "B -2.50 -2.88 0.10", "N -1.25 -3.61 -0.12", "B -3.76 -0.72 0.39", "N -2.55 -1.48 0.36", "B -2.57 1.49 0.72", "N -2.51 2.89 0.42", "B -0.03 -3.03 -0.56", "N 1.24 -3.63 -0.40", "H -0.10 -2.02 -1.25", "H -1.70 -0.96 0.51", "H -1.61 0.96 1.20", "H 0.00 1.92 0.12", "H 1.59 0.98 -0.93", "H 1.72 -0.93 -0.60"]}, "run_times": ["r²SCAN+rVV10 relaxations of the perfect sheet's unit in VASP, at eight lattice constants (2 atoms): 412 s on 8 vCPUs (AMD EPYC).", "r²SCAN+rVV10 relaxation in VASP, with any trials of other spin states, 6 runs (72 to 74 atoms): 176 to 1,443 s each on 16 vCPUs (AMD EPYC, Intel Xeon).", "r²SCAN+rVV10 relaxation in VASP, with any trials of other spin states (2 atoms): 159 s on 8 vCPUs (Intel Xeon).", "a search for resting places and paths, by the learned potential PET-MAD-S 1.6 (74 atoms): 875 s on 8 vCPUs (AMD EPYC).", "r²SCAN+rVV10 relaxation of one image across its path, in VASP, 17 runs (74 atoms): 250 to 932 s each on 16 vCPUs (AMD EPYC, Intel Xeon).", "r²SCAN+rVV10 search for a saddle in VASP, with the guest's vibrations and any trials of other spin states there (74 atoms): 1,009 s on 16 vCPUs (AMD EPYC).", "single points in VASP, with any trials of other spin states, by r²SCAN+rVV10, rev-vdW-DF2, RPBE+D3(0), 3 runs (72 to 74 atoms): 350 to 561 s each on 16 vCPUs (AMD EPYC, Intel Xeon).", "single points in VASP, with any trials of other spin states, by r²SCAN+rVV10, HSE06+D3(BJ), 3 runs (72 to 74 atoms): 219 to 269 s each on 32 vCPUs (AMD EPYC, Intel Xeon).", "single points in VASP, with any trials of other spin states, by r²SCAN+rVV10 (72 atoms): 224 s on 16 vCPUs (AMD EPYC).", "the guest's vibrations by finite differences, in r²SCAN+rVV10, in VASP (2 atoms): 469 s on 8 vCPUs (AMD EPYC).", "single points in VASP, with any trials of other spin states, by r²SCAN+rVV10, rev-vdW-DF2, RPBE+D3(0) (2 atoms): 189 s on 8 vCPUs (AMD EPYC).", "single points in VASP, with any trials of other spin states, by r²SCAN+rVV10, HSE06+D3(BJ) (2 atoms): 150 s on 8 vCPUs (AMD EPYC).", "single points in VASP, with any trials of other spin states, by r²SCAN+rVV10 (2 atoms): 62 s on 8 vCPUs (AMD EPYC)."]}